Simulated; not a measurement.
{"formula": "Sr2RhO4", "space_group": "I4/mmm", "property": "magnetic moments under pressure", "method": {"name": "r²SCAN, from cells of slightly less and more volume with the shape and atoms relaxed, at 0 K", "program": "dft", "known_error": "In our tests of r²SCAN on three strongly magnetic metals, the net moment's fall with pressure was within 12% of the measured one in two of them, but three times too small in YFe₂, and in 29 crystals whose d ln m/d ln V was 1 or more, another meta-GGA found no magnetic order in half, and typically differed by a factor of two in the rest."}, "notes": ["The remaining notes are on the crystal's structure and ground state.", "A real form can lie above another if it is made at high pressure or temperature. DFT can also misrank two forms, as r²SCAN puts rutile above anatase, and hcp Co above bcc.", "Without a U, r²SCAN can turn an insulating oxide or halide with moments into a metal.", "r²SCAN can give a metal moments that are too large, or that the real one lacks, and can choose the wrong order."], "caution": "Some of these results are doubtful; see the notes after them.", "values": {"log_moment_slope_with_log_volume": null, "hydrostatic_bulk_modulus_GPa": 140}, "structure": {"cell": {"a": 3.889, "c": 12.643}, "sites": [["Sr", "4e", 0, 0, 0.3545], ["Rh", "2a", 0, 0, 0], ["O", "4c", 0, 0.5, 0], ["O", "4e", 0, 0, 0.162]], "relaxed_in": "r²SCAN", "starting_structure": "a calculated one from the Materials Project"}, "ground_state": {"method": "r²SCAN", "program": "dft", "energy_above_hull_meV_per_atom": 12, "magnetic_order": "ferromagnetic", "kind_of_order_is_decided_in_this_method": false}, "notes_on_the_results": {"notes": ["With 2% less and more volume (steps of 0.02 in ln V), and the shape and atoms relaxed, in the same magnetic order, the pressure changes by +2.92 and −2.69 GPa, which is a bulk modulus of 140 GPa. Each 1% of volume changes a by 0.31% and c by 0.38%.", "The integral of the spin density's size, which is 0.17 μB per atom, changes by −2.36% when squeezed and by +0.33% when stretched. Those make no single slope, as where the spin state changes. The squeezed side alone gives a d ln m/d ln V of 1.18 and the stretched side 0.16, and neither counts as a result.", "The remaining notes are on the crystal's structure and ground state.", "The crystal lies 12 meV per atom above another structure of this formula, one from the Materials Project in space group I4_1/acd.", "The magnetic order is undecided, since the lowest states are too close to rank with confidence.", "The ground state leaves out spin–orbit coupling, which is strong on Rh, and can change or remove the moments, and with them the order and any gap."]}, "run_times": {"this_property": ["r²SCAN relaxation in a fixed cell, 5 runs (7 atoms, 972 k-points, spin-polarised): from 10 s (2 steps) to 15 s (4 steps) on 16 vCPUs (AMD EPYC), summing to 62 s."]}}